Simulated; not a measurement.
{"material": "amorphous Ge₄₄Nb₃₂Si₂₄ oxide", "nominal_atomic_percent": {"Ge": 13.92, "Nb": 10.13, "O": 68.35, "Si": 7.59}, "how_its_cells_were_made": "The learned potential PET-MAD-S 1.6 cooled 6 melts of about 99 atoms (starting temperature 3400 to 4200 K) at 75 to 93 K/ps, with its pressure corrected to DFT's, to 45% of their starting temperature, and then to 300 K in a few ps. VASP, in r²SCAN+rVV10 without spin, then relaxed each glass's atoms and volume at 0 K. Springs kept the hot anions from pairing. So fast a quench leaves more disorder than a real glass has, and the composition may really crystallise or unmix.", "cells": 6, "density": {"method": "The volume that VASP's r²SCAN+rVV10 gave after the learned potential's quench.", "known_error": "It was 4% from the measured density (root mean square) in 45 oxide glasses and dense films.", "caution": "Some of these results are doubtful; see the notes after them.", "g_per_cm3": 3.45, "notes_on_the_results": {"caution": ["In cell 4, 11% of the volume lies over 2.2 Å from any atom, where another cell of this glass has 3%. Such holes can put the density, the conductivity and the dielectric constants far under a dense film's."]}}, "thermal_conductivity": {"method": "Calculated by the harmonic theory of Allen and Feldman, in r²SCAN+rVV10 without spin, by our plane-wave PAW DFT code. That relaxed each cell's atoms again at its volume, to 0.003 eV/Å, and found its force constants by perturbation theory, at 500 eV and Γ. They were interpolated to 4×4×4 wavevectors, with the long-ranged forces of the Born charges. A mode's diffusivity sums its couplings to the others by the heat flux, and we gave that sum's delta function a Gaussian's standard deviation of 1.2 to 1.3 meV, which is four spacings of the lower half of the modes. The modes have Bose–Einstein statistics, and the structure is frozen at every temperature. Anharmonicity, the long free paths of sound waves, any electrons' heat and a film's interfaces are left out.", "known_error": "It usually reads low, and it failed its check on films. For about 55 bulk oxide glasses at room temperature, it gave a median 0.8 of the measured value, and 0.65 to 1.1 for eight in ten. About a quarter of those were measured as diffusivities, which we multiplied by our own heat capacities. For 19 oxide and nitride films the median was 0.8 too, but that range was 0.5 to 1.6, and it predicted the changes between one laboratory's films no better than assuming none. In–Zn and In–Ga–Zn oxides read 0.45 to 0.75, and no oxide of Hf or Zr could be checked. Other temperatures are nearly unchecked, and the cold values can be much lower still, as Si₃N₄'s was at 100 K.", "numerical_tests": "In tests on three to fourteen oxide cells each, other k-points, a higher cutoff or HSE06 moved the value at 300 K by under 2%. Twice the atoms moved Al₂O₃'s by 2%, and SiO₂'s by −1 ± 8%. VASP's force constants, with our own sum, agreed within 3% in two cells.", "cautions": ["Some of these results are doubtful; see the notes after them."], "at_300_k_w_per_m_k": 0.605, "its_standard_error_over_the_cells": 0.02, "by_cell_at_300_k_w_per_m_k": {"1": 0.669, "2": 0.566, "3": 0.667, "4": 0.546, "5": 0.616, "6": 0.567}, "thermal_diffusivity_at_300_k_mm2_per_s": 0.335, "by_temperature_w_per_m_k": {"100 K": 0.36, "150 K": 0.46, "200 K": 0.525, "250 K": 0.571, "300 K": 0.605, "400 K": 0.653, "500 K": 0.682, "600 K": 0.701}, "notes_on_the_results": {"cautions": ["In cell 6, some interpolated modes away from Γ are imaginary, and are left out."]}}, "minimum_thermal_conductivity": {"method": "Cahill and Pohl's formula, for comparison, with the speeds of sound from Voigt's averages of VASP's r²SCAN+rVV10 elastic constants. For those a learned potential proposed how the ions follow a strain.", "known_error": "For about 75 oxides and nitrides, the value at 300 K was a median 1.0 times the measured one, and 0.7 to 1.6 for eight in ten. Such cells' Young's moduli average about a fifth under the measured ones, so the speeds are probably a tenth low.", "longitudinal_and_transverse_speeds_km_per_s": [4.2, 2.46], "at_300_k_w_per_m_k": 0.75, "at_high_temperature_w_per_m_k": 0.81}, "thermodynamics": {"method": "Our harmonic sums over the same r²SCAN+rVV10 modes of our DFT code, at constant volume.", "known_error": "They weren't checked against measurements. They leave out anharmonicity, expansion, the glass transition and the configurational entropy.", "heat_capacity_j_per_g_k": {"100 K": 0.219, "150 K": 0.323, "200 K": 0.406, "250 K": 0.472, "300 K": 0.524, "400 K": 0.599, "500 K": 0.646, "600 K": 0.677}, "vibrational_entropy_at_300_k_j_per_k_and_mole_of_atoms": 18.2, "zero_point_energy_mev_per_atom": 82.8}, "vibrations": {"method": "Our sums over the same harmonic r²SCAN+rVV10 modes and Allen–Feldman diffusivities of our DFT code, with the cells pooled. A participation ratio is 1 where all atoms share a mode's energy equally.", "known_error": "They weren't checked against measurements. In four cells of various glasses, VASP's wavenumbers agreed within about 5 cm⁻¹ (root mean square). So small a cell describes the lowest band poorly, and overstates a localised mode's participation ratio.", "columns": ["per cent of the modes", "their mean diffusivity in mm²/s", "per cent of the conductivity at 300 K", "their mean participation ratio at Γ", "per cent of the infrared intensity at Γ, by the Born charges of every cell"], "by_wavenumber_per_cm": {"0 to 100": [9.4, 0.688, 27.9, 0.4, 0.3], "100 to 200": [15.5, 0.466, 30.2, 0.44, 1.8], "200 to 300": [16.5, 0.32, 20.5, 0.44, 7.3], "300 to 400": [12.3, 0.213, 9.2, 0.35, 7.5], "400 to 500": [8.8, 0.134, 3.5, 0.23, 7.4], "500 to 600": [8.3, 0.108, 2.3, 0.18, 8.5], "600 to 700": [6.6, 0.119, 1.6, 0.16, 11.6], "700 to 800": [5.8, 0.156, 1.5, 0.13, 18.0], "800 to 900": [5.8, 0.229, 1.7, 0.16, 18.9], "900 to 1000": [5.7, 0.203, 1.1, 0.14, 9.7], "1000 to 1100": [4.1, 0.164, 0.5, 0.1, 6.4], "1100 to 1200": [1.1, 0.095, 0.1, 0.03, 2.4], "1200 to 1300": [0.1, 0.036, 0.0, 0.02, 0.1]}}, "dielectric_response": {"method": "Perturbation theory in r²SCAN+rVV10 by our DFT code, on a shifted 2×2×2 mesh, with the ions' part from the harmonic modes at Γ. One soft mode can dominate that part in a cell, so these are medians over every cell.", "known_error": "These weren't themselves checked against measurements. In 356 oxide cells both constants were a median 2% above those of a method in VASP, whose static constant erred by about 25% against measured oxides. That one was 1.6 to 1.8 times too high for five of nine films with much La or Zr, and only 0.4 to 0.6 of the four highest measured constants, those of Nb₂O₅, SrTa₂O₆, LaLuO₃ and a bismuth borate.", "electronic_dielectric_constant": 2.94, "static_dielectric_constant": 8.05, "mean_born_charges_e": {"Ge": 3.54, "Nb": 5.28, "O": -1.91, "Si": 3.61}}, "run_times": ["r²SCAN+rVV10 relaxation, perturbation theory with a field and Allen–Feldman sums in our DFT code, 6 runs (98 to 101 atoms): 586 to 958 s each on 16 vCPUs (AMD EPYC)."]}